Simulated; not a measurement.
{"formula": "YBi", "space_group": "Fm-3m", "property": "electron–phonon coupling and superconductivity", "method": {"name": "Harmonic phonons and their coupling to the electrons by linear response in r²SCAN, without spin–orbit coupling, and then the isotropic Eliashberg equations, with an assumed μ* of 0.13, the conventional value (arXiv:cond-mat/9604124), which we take at the phonons' root mean square energy", "program": "dft", "known_error": "In our tests on 39 superconductors it gave 0.3 to 5.5 times the measured transition temperature, and typically 1.3 times, on 20 its λ was typically 1.5 times the value inferred from experiment, and a few metals that hardly superconduct, or don't, got transitions of up to 12 K."}, "notes": ["The mesh of phonons stands for a supercell 13 Å wide. The electrons' smearing of 0.4 eV, with which the phonons were calculated, can hide a weak charge-density wave. For the sums over the Fermi surface, the phonons and their coupling were interpolated onto a much denser mesh.", "Spin–orbit coupling is left out, which may matter with Bi.", "A transition temperature of zero means that none was found down to 0.1 K."], "caution": "Some of these results are doubtful; see the notes after them.", "values": {"electron_phonon_coupling_lambda": 0.09, "lambda_by_the_element_that_moves": {"Y": 0.05, "Bi": 0.04}, "three_lowest_branches_share_of_lambda_percent": 33, "most_strongly_coupled_share_of_the_zone_that_gives_half_of_lambda_percent": 6, "superconducting_temperature_K": 0.0, "superconducting_temperature_at_other_mu_star_K": {"0.10": 0, "0.16": 0}, "superconducting_temperature_anisotropic_K": 0.0, "sommerfeld_coefficient_with_phonon_enhancement_mJ_per_K2_per_mol_of_formula_units": 0.57, "states_of_both_spins_at_fermi_level_per_eV_per_atom": 0.11, "plasma_energy_eV": 2.1, "root_mean_square_fermi_speed_1e6_m_per_s": 0.68, "coupling_weighted_logarithmic_mean_phonon_energy_meV": 12, "coupling_weighted_root_mean_square_phonon_energy_meV": 15, "lambda_times_mean_square_phonon_energy_meV2": 20, "phonon_energy_below_which_half_of_lambda_lies_meV": 17, "highest_phonon_energy_meV": 21}, "structure": {"cell": {"a": 6.293}, "sites": [["Y", "4a", 0, 0, 0], ["Bi", "4b", 0.5, 0.5, 0.5]], "relaxed_in": "r²SCAN+rVV10", "starting_structure": "a calculated one from the Materials Project"}, "measured": ["The measured resistivity is 20 μΩ cm, at 300 K, by a four-probe method, on a single crystal (Pavlosiuk et al., arXiv:1712.08433, 2017).", "A measured resistivity includes scattering by defects, and in a magnet by spins."], "ground_state": {"method": "r²SCAN+rVV10", "program": "dft", "energy_above_hull_meV_per_atom": 0, "magnetic_order": "none"}, "notes_on_the_results": {"notes": ["The values aren't for the structure given, but for the one to which it relaxes again in r²SCAN without dispersion forces, where its volume is 1.5% larger.", "With an eighth of the points on the mesh for the Fermi surface, λ comes out 2% lower. The full mesh's density of states is within 3% of the converged one. The phonons' own mesh wasn't refined. The phonons were calculated directly at none of the wavevectors that would double the primitive cell, so an instability there could be missed.", "The remaining notes are on the crystal's structure and ground state.", "Spin–orbit coupling takes the ground state's density of states at the Fermi level from 0.11 to 0.15 per eV per atom."]}, "run_times": {"this_property": ["r²SCAN single point (2 atoms, 5×5×5 k-mesh): 4 s on 4 vCPUs (AMD EPYC).", "r²SCAN relaxation, 2 runs (2 atoms): 8 s (11×11×11 k-mesh, 4 steps) and 9 s (15×15×15 k-mesh, 2 steps) on 4 vCPUs (AMD EPYC).", "r²SCAN DFPT electron–phonon coupling with its ground state, Boltzmann resistivity and Eliashberg equations (2 atoms, 9×9×9 k-mesh, 3×3×3 q-mesh, 22×22×22 fine k- and q-mesh): 3.4 min on 16 vCPUs (AMD EPYC).", "Together these used 56 vCPU-minutes."]}}